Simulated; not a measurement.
{"formula": "Rb2CdPu3O12", "space_group": "P-1", "property": "Bader charges", "method": {"name": "r²SCAN+U (U = 1 eV on Pu), with Bader's analysis of the density", "program": "our DFT code", "known_error": "In our tests on over 100 crystals, our DFT code's and VASP's mean charges of an element differed by 0.01 e in the median, and by about 0.3 e at most, in perchlorates, where our DFT code's match a calculation with all the electrons."}, "notes": ["Sites are numbered by element in the order of the structure's list, and are given only where an element's atoms differ by 0.05 e or more.", "A Bader charge is not an oxidation state: in a salt it's usually smaller, and in an alloy it also counts how the atoms share the space.", "Our own script averages the atoms' charges, and gives any maximum of the density on a bond between two like atoms of a non-metal or metalloid to those atoms.", "The values leave out spin–orbit coupling.", "The remaining notes are on the crystal's structure and ground state.", "With spin–orbit coupling a gap in r²SCAN+U is usually too narrow, so it needn't be nearer the real one than the gap without.", "r²SCAN+U can choose the wrong magnetic order, or give one to a crystal that really has none.", "With a U, an order of the f orbitals can distort a crystal far more than it really does."], "caution": "The crystal's structure or ground state is in some doubt; see the notes after the results.", "structure": {"cell": {"a": 7.482, "b": 7.496, "c": 7.543, "alpha": 63.67, "beta": 64.49, "gamma": 64.13}, "sites": [["Rb", "2i", 0.4164, 0.359, 0.3568], ["Cd", "1a", 0, 0, 0], ["Pu", "1b", 0, 0, 0.5], ["Pu", "1c", 0, 0.5, 0], ["Pu", "1d", 0.5, 0, 0], ["O", "2i", 0.0749, 0.6473, 0.0828], ["O", "2i", 0.0801, 0.7103, 0.6619], ["O", "2i", 0.0836, 0.0696, 0.6536], ["O", "2i", 0.308, 0.3167, 0.9234], ["O", "2i", 0.3253, 0.94, 0.293], ["O", "2i", 0.3418, 0.9159, 0.9325]], "relaxed_in": "r²SCAN+U (U = 1 eV on Pu)", "starting_structure": "a calculated one from the Alexandria database"}, "values": {"mean_charges_e": {"Rb": 0.93, "Cd": 1.44, "Pu": 2.77, "O": -0.97}, "charges_of_unlike_sites_e": {"Pu1": 2.79, "Pu2": 2.72, "Pu3": 2.79, "O1": -0.92, "O2": -0.98, "O3": -0.91, "O4": -1.05, "O5": -1.0, "O6": -0.94}, "mean_basin_volumes_Å3": {"Rb": 31.8, "Cd": 14.2, "Pu": 13.5, "O": 16.8}}, "ground_state": {"method": "r²SCAN+U", "program": "our DFT code", "energy_above_hull_meV_per_atom": 79, "magnetic_order": "ferrimagnetic", "kind_of_order_is_decided_in_this_method": false}, "notes_on_the_results": {"notes": ["The basins leave out 2% of the cell, where the density is under 0.001 electrons per bohr³.", "The remaining notes are on the crystal's structure and ground state.", "The crystal's relaxation began in space group R-3m with 18 atoms in the primitive cell, and didn't keep that symmetry.", "The ground state's moments on plutonium are the spins alone, without the orbital moments that spin–orbit coupling brings. The real moments on plutonium, and their order, may be quite different, or they may vanish.", "The magnetic order is undecided, since the lowest states are too close to rank with confidence."]}, "run_times": {"this_property": ["Our DFT code, r²SCAN+U single point with Bader charges (18 atoms, 144 k-points, spin-polarised): 2.2 min on 16 vCPUs (Intel Xeon)."]}}